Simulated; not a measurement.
{"formula": "LiGaGeO4", "space_group": "R-3", "property": "electric field gradients and quadrupole couplings", "method": {"name": "r²SCAN", "program": "dft", "known_error": "In our tests on 74 crystals, 83 quadrupole couplings of various elements lay typically 10% from the measured ones, and within 25% four times in five, though small ones can be far off."}, "notes": ["The gradients are for atoms at rest. Vzz is the tensor's principal value of largest size. A coupling is the size of eQVzz/h, for the isotope's tabulated quadrupole moment Q (Stone, IAEA, INDC(NDS)-0833, 2021). A site's number counts its element's sites in the structure's order.", "The remaining notes are on the crystal's structure and ground state.", "A real form can lie above another if it is made at high pressure or temperature. DFT can also misrank two forms, as r²SCAN puts rutile above anatase, and hcp Co above bcc.", "The gap in r²SCAN is typically 20 to 30% too narrow, by our tests."], "caution": "Some of these results are doubtful; see the notes after them.", "structure": {"cell": {"a": 13.945, "c": 9.292}, "sites": [["Li", "18f", 0.0216, 0.2105, 0.2453], ["Ga", "18f", 0.0168, 0.2125, 0.9184], ["Ge", "18f", 0.0222, 0.2159, 0.5814], ["O", "18f", -0.0058, 0.6605, 0.7633], ["O", "18f", 0.0805, 0.2073, 0.743], ["O", "18f", 0.0966, 0.2203, 0.0744], ["O", "18f", 0.0948, 0.2071, 0.4297]], "relaxed_in": "r²SCAN", "starting_structure": "a measured one from the Crystallography Open Database"}, "values": {"sites": {"Li": {"Vzz_1e21_V_per_m2": 0.125, "asymmetry": 0.57, "isotope": "7Li", "quadrupole_coupling_size_MHz": 0.121, "highest_NQR_line_MHz": 0.064}, "Ga": {"Vzz_1e21_V_per_m2": -5.31, "asymmetry": 0.83, "Vzz_axis": "at 17° to its shortest bond (to O)", "isotope": "69Ga", "quadrupole_coupling_size_MHz": 22.0, "highest_NQR_line_MHz": 12.2}, "Ge": {"Vzz_1e21_V_per_m2": 7.11, "asymmetry": 0.76, "isotope": "73Ge", "quadrupole_coupling_size_MHz": 33.7, "highest_NQR_line_MHz": 5.34}, "O1": {"Vzz_1e21_V_per_m2": 10.8, "asymmetry": 0.59, "isotope": "17O", "quadrupole_coupling_size_MHz": 6.67, "highest_NQR_line_MHz": 1.89}, "O2": {"Vzz_1e21_V_per_m2": 10.4, "asymmetry": 0.71, "isotope": "17O", "quadrupole_coupling_size_MHz": 6.41, "highest_NQR_line_MHz": 1.78}, "O3": {"Vzz_1e21_V_per_m2": 8.28, "asymmetry": 0.6, "isotope": "17O", "quadrupole_coupling_size_MHz": 5.13, "highest_NQR_line_MHz": 1.45}, "O4": {"Vzz_1e21_V_per_m2": 11.8, "asymmetry": 0.66, "isotope": "17O", "quadrupole_coupling_size_MHz": 7.3, "highest_NQR_line_MHz": 2.04}}}, "ground_state": {"method": "r²SCAN", "program": "dft", "energy_above_hull_meV_per_atom": 32, "magnetic_order": "none"}, "notes_on_the_results": {"notes": ["By Löwdin's projections, Ga's p orbital along the axis of Vzz holds 0.42 electrons, and the two across it 0.41 each on average. These counts move charge from anions to cations, so they compare only between sites with like neighbours, and to about 0.03 electron. In our tests an imbalance of under 0.2 electron followed the gradient poorly.", "Where the asymmetry is near 1, Vzz's sign and axis say little.", "The remaining notes are on the crystal's structure and ground state.", "The crystal lies 32 meV per atom above another structure of this formula, one built by analogy with a form of LiGaSiO₄, in space group R3."]}, "run_times": {"this_property": ["r²SCAN single point with electric field gradients (42 atoms, 100 k-points): 14 s on 16 vCPUs (AMD EPYC).", "r²SCAN single point (42 atoms, 100 k-points): 35 s on 16 vCPUs (AMD EPYC).", "Together these used 13 vCPU-minutes."]}}